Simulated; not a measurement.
{"conductor": "TaN (WC type)", "boundary": "(41-52) twin boundary", "disorientation_deg": 47, "series": ["The resistance of grain boundaries in TaN (WC type): twins by 180° about the boundary's normal", "The resistance of the (41-52) twin boundary in WC type conductors"], "method": "Landauer transmission at zero bias between two semi-infinite perfect crystals, from plane-wave PAW DFT in our DFT code, in r²SCAN, PBEsol and LAK (the meta-GGA of Lebeda, Aschebrock and Kümmel), all on one structure. The junction's potential comes from a slab of 262 atoms, with about 25 Å or more of each crystal, k-points that span 57 Å or more, Fermi–Dirac occupations at 300 K and no search for lower electronic states. Each crystal's potential comes from a bulk run of its own. The plane waves fade out smoothly around 510 eV in r²SCAN, 480 eV in PBEsol and 570 eV in LAK. The conductance per area, G, is averaged over the electrons' energies at 300 K, with the atoms at rest, and is summed over 868 inequivalent k-points in r²SCAN, which the program refined. With G₁ and G₂ the perfect crystals' ballistic conductances, the specific resistance is 1/G − (1/G₁ + 1/G₂)/2, a formula that takes the arriving electrons' directions to be randomised. 1 fΩ m² is 10⁻¹⁵ Ω m². In r²SCAN, PBEsol and LAK we left out the program's second self-consistent run, at 300 K and on refined k-points.", "structure_found_by": "The clean boundary is flat, ordered and at 0 K. 3,731 trials on interatomic potentials, ranked by the learned potential PET-MAD, proposed its forms, at the crystal's own composition. r²SCAN relaxed the best in a periodic bicrystal, whose boundaries are about 13 Å apart, and this is the lowest that ended soundly, or the simplest that ties with it. It was then set between two perfect crystals at r²SCAN's lattice, which were held at the offset of that bicrystal's grains, and r²SCAN relaxed the 19 Å between them again, in a slab with about 7 Å or more of each.", "tests": "On 15 ordered grain boundaries in 11 conductors, 25 Å of each crystal in the slab changed the resistance by at most 0.5%. Relaxing a region about 10 Å thicker around each of those boundaries changed its resistance by at most 2%. As a second code, SIESTA with TBtrans repeated 200 of our smaller ordered boundaries in PBEsol, on the same structures and by the same formula. Of those, 95 had a guest, and 183 were drawn at random. It gave no result on 2 more. Our DFT code's whole resistance differed from SIESTA's by a median 1.3%, and by at most 20%.", "lab_check": "We found no usable measurement of the resistance of a boundary or fault in such a compound. On elemental metals' clean boundaries this method missed its lab check, as in earlier studies, since real polycrystals resisted up to several times as much.", "doubts": ["Some of these results are doubtful; see the notes after them."], "results": {"r²SCAN": {"specific_resistance_fOhm_m2": 91.5, "conductance_per_fOhm_m2": 0.008246, "perfect_crystal's_ballistic_conductance_per_fOhm_m2": 0.0336, "percent_of_channels_reflected": 75.5, "program's_estimate_of_the_k_sum's_error_in_the_conductance_percent": 1.0}, "PBEsol": {"specific_resistance_fOhm_m2": 60.9, "conductance_per_fOhm_m2": 0.01195, "perfect_crystal's_ballistic_conductance_per_fOhm_m2": 0.044, "percent_of_channels_reflected": 72.8, "program's_estimate_of_the_k_sum's_error_in_the_conductance_percent": 1.0}, "LAK": {"specific_resistance_fOhm_m2": 102, "conductance_per_fOhm_m2": 0.00725, "perfect_crystal's_ballistic_conductance_per_fOhm_m2": 0.0278, "percent_of_channels_reflected": 73.9, "program's_estimate_of_the_k_sum's_error_in_the_conductance_percent": 1.0}, "PBEsol+SOC": {"no_result": "It ran out of memory."}}, "range_across_methods_as_percent_of_their_mean": 48.4, "resistivity_that_one_such_boundary_across_a_line_every_10_nm_would_add_uOhm_cm": {"r²SCAN": 915, "PBEsol": 609, "LAK": 1020}, "copper_calculated_likewise": {"boundary": "Σ5 (210)[001] symmetric tilt boundary", "specific_resistance_fOhm_m2": {"r²SCAN": 0.142, "PBEsol": 0.14, "LAK": 0.146}, "this_boundary's_over_that": {"r²SCAN": 640, "PBEsol": 430, "LAK": 700}}, "the_boundary": {"about": "In r²SCAN, for the clean boundary in the periodic bicrystal. A bond joins unlike atoms within 2.78 Å. An atom is disturbed if its neighbours lie, as a root mean square, over a tenth of the shortest bond from their places in either grain.", "lattice_constants_A": [2.937, 2.937, 2.885], "energy_J_m2": 3.314, "excess_volume_A3_per_A2": 0.6, "repeat's_area_A2": 41.6, "the_boundary's_plane_is": "no mirror or glide plane", "disturbed_atoms_per_nm2": 52.9, "net_bonds_missing_per_nm2": 21.6, "shortest_distances_A": {"bicrystal": {"N–N": 2.61, "N–Ta": 1.96, "Ta–Ta": 2.82}, "bulk": {"N–N": 2.88, "N–Ta": 2.23, "Ta–Ta": 2.88}}}, "its_electrons": {"method": "r²SCAN", "percent_reflected_at_0.15_eV_below_the_Fermi_level_at_it_and_0.15_eV_above": [73, 74, 90], "least_and_most_Bader_charge_e": {"between_the_crystals": {"N": [-1.76, -1.61], "Ta": [1.24, 1.91]}, "in_the_lower_crystal": {"N": -1.66, "Ta": 1.66}}}, "structure": {"repeat_in_the_plane_A": [[6.4738, 0.0, 0.0], [1.2389, 6.4249, 0.0]], "lower_crystal": {"fills_the_heights_below_A": 3.095, "vectors_A": [[6.4738, 0.0, 0.0], [1.2389, 6.4249, 0.0], [-0.666, 2.8127, 0.5179]], "atoms_A": [["Ta", 6.266, 6.41, 4.39], ["N", 5.647, 5.881, 6.462]]}, "atoms_between_A": [["N", 5.646, 1.855, 3.355], ["Ta", 1.124, 0.784, 3.354], ["N", 4.981, 4.668, 3.873], ["Ta", 6.932, 3.597, 3.873], ["N", 3.077, 1.055, 4.391], ["Ta", 6.267, 6.41, 4.392], ["N", 2.411, 3.868, 4.908], ["Ta", 4.362, 2.797, 4.91], ["N", 0.506, 0.256, 5.427], ["Ta", 3.697, 5.609, 5.427], ["N", 6.315, 3.069, 5.945], ["Ta", 1.792, 1.998, 5.947], ["N", 5.65, 5.881, 6.462], ["Ta", 1.125, 4.809, 6.462], ["N", 3.745, 2.273, 6.981], ["Ta", 5.696, 1.203, 6.986], ["N", 3.081, 5.082, 7.494], ["Ta", 5.03, 4.011, 7.506], ["N", 1.174, 1.474, 8.012], ["Ta", 3.124, 0.393, 8.017], ["N", 6.991, 4.281, 8.537], ["Ta", 2.466, 3.21, 8.546], ["N", 5.074, 0.666, 9.031], ["Ta", 1.79, 6.027, 9.047], ["N", 4.407, 3.492, 9.576], ["Ta", 6.37, 2.434, 9.598], ["N", 3.723, 6.307, 10.088], ["Ta", 5.708, 5.204, 10.114], ["N", 1.936, 2.637, 10.567], ["Ta", 3.792, 1.601, 10.581], ["N", 1.213, 5.559, 11.034], ["Ta", 3.055, 4.46, 11.183], ["N", 5.736, 1.661, 11.523], ["Ta", 1.208, 0.864, 11.601], ["N", 4.938, 4.903, 12.041], ["Ta", 6.316, 6.341, 12.672], ["Ta", 5.48, 3.169, 12.788], ["N", 2.628, 5.768, 13.215], ["Ta", 1.487, 4.034, 13.806], ["N", 3.454, 3.013, 13.925], ["Ta", 2.093, 1.197, 14.272], ["N", 3.998, 0.161, 14.423], ["Ta", 3.999, 4.864, 14.813], ["N", 5.964, 3.739, 14.869], ["Ta", 4.692, 2.008, 15.332], ["N", 0.229, 0.981, 15.417], ["Ta", 6.594, 5.662, 15.837], ["N", 2.071, 4.579, 15.854], ["Ta", 0.789, 2.816, 16.38], ["N", 2.738, 1.76, 16.396], ["N", 4.645, 5.366, 16.888], ["Ta", 1.448, 0.027, 16.901], ["N", 5.305, 2.553, 17.421], ["Ta", 3.359, 3.626, 17.417], ["Ta", 4.022, 0.813, 17.936], ["N", 7.21, 6.167, 17.937], ["Ta", 5.925, 4.427, 18.447], ["N", 1.406, 3.358, 18.458], ["N", 2.069, 0.544, 18.976], ["Ta", 6.59, 1.616, 18.977], ["N", 3.972, 4.155, 19.491], ["Ta", 2.021, 5.226, 19.489], ["N", 4.639, 1.343, 20.012], ["Ta", 2.686, 2.414, 20.01], ["N", 6.542, 4.955, 20.528], ["Ta", 4.592, 6.026, 20.526], ["N", 0.735, 2.142, 21.05], ["Ta", 5.257, 3.214, 21.045], ["N", 2.64, 5.755, 21.567], ["Ta", 5.922, 0.4, 21.565]], "upper_crystal": {"fills_the_heights_above_A": 21.825, "vectors_A": [[-6.4738, 0.0, 0.0], [-1.2389, -6.4249, 0.0], [0.666, -2.8127, 0.5179]], "atoms_A": [["Ta", 1.447, 0.015, 16.904], ["N", 2.066, 0.544, 18.976]]}}, "notes_on_the_results": {"doubts": ["Few or none of the search's random starts led straight to this form, so a lower one may well exist.", "In r²SCAN, PBEsol and LAK: a crystal has few channels. "]}, "run_times": ["r²SCAN relaxation between two leads, in our DFT code (126 atoms): 30 s on one H100.", "r²SCAN transmission in our DFT code (262 atoms): 630 s on one H100.", "PBEsol transmission in our DFT code (262 atoms): 493 s on one H100.", "LAK transmission in our DFT code (262 atoms): 839 s on one H100.", "transmission in our DFT code, with no result as it ran out of memory, 3 runs: 6 to 8 s each on one H100.", "PBEsol+SOC transmission in our DFT code, in which at least one calculation stopped for want of memory, 3 runs: 9 to 11 s each on 32 vCPUs (Intel Xeon)."]}